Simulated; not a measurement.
{"formula": "Rb3LaSc2Te6", "space_group": "C2/m", "property": "orbital make-up of the electronic states", "method": {"name": "r²SCAN+rVV10, with Löwdin's projections of the states", "program": "our DFT code", "known_error": "In our tests on 61 crystals, our DFT code and VASP agreed within 0.05 eV on a centre and 1 point on a share nine times in ten, but another choice of orbitals often changes a share by 10 to 60% of itself, and typically moves a centre by 0.1 eV, or by 0.3 for an early metal's d and 0.7 for a metal's p."}, "notes": ["Our DFT code projects the states on free atoms' orbitals, made orthogonal by Löwdin's method, and our own script averages over energy, so counts and shares are approximate.", "A shell's centre is the mean energy of the middle 80% of its filled states, over all its element's atoms, and its marks are the means around their 10% and 90% points. Its count includes its share of the bonds, so a formally empty shell has one too.", "Energies are from the valence-band top, and states are counted down to −12 eV, or −17 for Rb 4p, La 5d, Sc 3d, Te 5s and Te 5p. A shell may have gaps between its marks, so its centre is a mean and needn't be a level. Weight in a distant band can pull a mark far out, and the centre too.", "The shares of the highest filled and the lowest empty state are means over any states that are degenerate with them. Those within 0.3 eV can differ, since a flatter band nearby can outweigh that state.", "The rest of the states lies in shells that aren't named, such as most elements' outer s, or in no orbital, as between the atoms. Most metals' empty p shells aren't projected on, so their neighbours' counts and shares take in part of that weight.", "The d shells of La and Sc are wide enough to take in part of the neighbours' states, so their weight in the filled states can be too high.", "The f shell of La is empty in the free atom, so its count is mixed in from other states, and its weight in the filled states depends much on the projection.", "These states are calculated without spin–orbit coupling, which would split Rb 4p and Te 5p.", "The remaining notes are on the crystal's structure and ground state.", "The gap in r²SCAN+rVV10 is typically 20 to 30% too narrow, by our tests.", "With spin–orbit coupling a gap in r²SCAN+rVV10 is usually too narrow, so it needn't be nearer the real one than the gap without."], "structure": {"cell": {"a": 7.695, "b": 13.328, "c": 8.796, "beta": 107.05}, "sites": [["Rb", "2a", 0, 0, 0], ["Rb", "4g", 0, 0.3407, 0], ["La", "2d", 0, 0.5, 0.5], ["Sc", "4h", 0, 0.1676, 0.5], ["Te", "4i", 0.2089, 0, 0.6948], ["Te", "8j", 0.2443, 0.322, 0.698]], "relaxed_in": "r²SCAN+rVV10", "starting_structure": "a calculated one from the Alexandria database"}, "values": {"filled_shells": {"Rb 4p": {"electrons_per_atom": 6.0, "centre_eV": -11.3, "lower_mark_eV": -11.5, "upper_mark_eV": -10.9}, "La 5d": {"electrons_per_atom": 1.8, "centre_eV": null, "lower_mark_eV": null, "upper_mark_eV": -1.1}, "La 4f": {"electrons_per_atom": 0.2, "centre_eV": -1.02, "lower_mark_eV": -3.4, "upper_mark_eV": -0.4}, "Sc 3d": {"electrons_per_atom": 1.6, "centre_eV": -1.78, "lower_mark_eV": null, "upper_mark_eV": -1.0}, "Te 5s": {"electrons_per_atom": 1.8, "centre_eV": -10.07, "lower_mark_eV": -10.9, "upper_mark_eV": -9.7}, "Te 5p": {"electrons_per_atom": 4.9, "centre_eV": -1.7, "lower_mark_eV": -2.9, "upper_mark_eV": -0.7}}, "shares_within_0.3_eV_of_the_valence_band_top_percent": {"Te 5p": 90, "La 4f": 3, "Sc 3d": 3, "La 5d": 1, "the rest": 2}, "shares_within_0.3_eV_of_the_conduction_band_bottom_percent": {"Sc 3d": 63, "La 5d": 19, "Te 5p": 5, "La 4f": 1, "the rest": 12}, "shares_of_the_highest_filled_state_percent": {"Te 5p": 94, "La 4f": 4, "Sc 3d": 1, "the rest": 1}, "shares_of_the_lowest_empty_state_percent": {"Sc 3d": 57, "La 5d": 22, "Te 5p": 4, "the rest": 16}}, "ground_state": {"method": "r²SCAN+rVV10", "program": "our DFT code", "energy_above_hull_meV_per_atom": 18, "magnetic_order": "none"}, "notes_on_the_results": {"notes": ["Part of La 5d lies far down, among the s bands, which pull its lower mark down to −9.1 eV, and can pull its centre too, which comes out at −2.54 eV, so neither is given as a value.", "Part of Sc 3d lies far down, among the s bands, which pull its lower mark down to −5.9 eV, so that isn't given as a value.", "The highest energy at which Rb 4p holds most of the states is −11.12 eV, and the next band begins 0.20 eV above that."]}, "run_times": {"this_property": ["Our DFT code, r²SCAN+rVV10 single point with density of states (12 atoms, 48 k-points, 567-point k-mesh for the density of states): 71 s on 16 vCPUs (Intel Xeon)."]}}